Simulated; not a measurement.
{"formula": "CsAcCoO4", "space_group": "P2_1/m", "property": "orbital make-up of the electronic states", "method": {"name": "r²SCAN+U (U = 2.3 eV on Co), with Löwdin's projections of the states", "program": "our DFT code", "known_error": "In our tests on eleven compounds of Cr to Ni, VASP's U, which acts on other orbitals than our DFT code's, gave the d states 1 to 9 points more of the valence edge, in one made the lowest empty state another band's, and moved the d states' centre up by up to 0.4 eV and the anion's p down by up to 0.6 in the five where those were compared, while another choice of orbitals often changes a share by 10 to 60% of itself."}, "notes": ["Our DFT code projects the states on free atoms' orbitals, made orthogonal by Löwdin's method, and our own script averages over energy, so counts and shares are approximate.", "A shell's centre is the mean energy of the middle 80% of its filled states, over all its element's atoms, and its marks are the means around their 10% and 90% points. Its count includes its share of the bonds, so a formally empty shell has one too.", "What a shell has below the lowest energy that is counted, as in the 2s bands of N, O and F, is left out, so its count can be short.", "Energies are from the valence-band top, and states are counted down to −12 eV, or −17 for Cs 5p. A shell may have gaps between its marks, so its centre is a mean and needn't be a level. Weight in a distant band can pull a mark far out, and the centre too.", "The U lowers the filled states of the shell that it acts on and raises the empty ones, so these figures depend on its size.", "The shares of the highest filled and the lowest empty state are means over any states that are degenerate with them. Those within 0.3 eV can differ, since a flatter band nearby can outweigh that state.", "The rest of the states lies in shells that aren't named, such as most elements' outer s, or in no orbital, as between the atoms. Most metals' empty p shells aren't projected on, so their neighbours' counts and shares take in part of that weight.", "The empty d shell of Cs isn't projected on, so the other atoms' shares take in part of that weight.", "The d shell of Ac is wide enough to take in part of the neighbours' states, so its weight in the filled states can be too high.", "The f shell of Ac is empty in the free atom, so its count is mixed in from other states, and its weight in the filled states depends much on the projection.", "These states are calculated without spin–orbit coupling, which would split Cs 5p.", "The remaining notes are on the crystal's structure and ground state.", "In our tests on oxides, the gap in r²SCAN with a U missed measured ones by 0.5 eV on average, and was about as often too wide as too narrow.", "r²SCAN+U can choose the wrong magnetic order, or give one to a crystal that really has none."], "structure": {"cell": {"a": 6.199, "b": 5.858, "c": 8.138, "beta": 106.1}, "sites": [["Cs", "2e", 0.2219, 0.25, 0.4328], ["Co", "2e", 0.728, 0.25, 0.8322], ["Ac", "2e", 0.2655, 0.25, 0.9435], ["O", "2e", 0.9105, 0.25, 0.6982], ["O", "2e", 0.9112, 0.25, 0.0465], ["O", "4f", 0.4602, 0.5126, 0.1821]], "relaxed_in": "r²SCAN+U (U = 2.3 eV on Co)", "starting_structure": "a calculated one from the Alexandria database"}, "values": {"filled_shells": {"Cs 5p": {"electrons_per_atom": 5.9, "centre_eV": -7.11, "lower_mark_eV": -7.3, "upper_mark_eV": -6.5}, "Co 3d": {"electrons_per_atom": 6.7, "centre_eV": -4.83, "lower_mark_eV": -6.3, "upper_mark_eV": -1.1}, "Ac 6d": {"electrons_per_atom": 1.1, "centre_eV": -2.43, "lower_mark_eV": -4.8, "upper_mark_eV": -0.9}, "Ac 5f": {"electrons_per_atom": 0.4, "centre_eV": -1.92, "lower_mark_eV": -4.6, "upper_mark_eV": -0.4}, "O 2p": {"electrons_per_atom": 4.9, "centre_eV": -1.83, "lower_mark_eV": -3.8, "upper_mark_eV": -0.3}}, "shares_within_0.3_eV_of_the_valence_band_top_percent": {"O 2p": 78, "Co 3d": 17, "Ac 5f": 1, "Ac 6d": 1, "the rest": 3}, "shares_within_0.3_eV_of_the_conduction_band_bottom_percent": {"Co 3d": 67, "O 2p": 28, "Ac 6d": 2, "Ac 5f": 1, "the rest": 2}, "shares_of_the_highest_filled_state_percent": {"O 2p": 79, "Co 3d": 16, "Ac 6d": 1, "Ac 5f": 1, "the rest": 3}, "shares_of_the_lowest_empty_state_percent": {"Co 3d": 68, "O 2p": 26, "Ac 5f": 2, "Ac 6d": 1, "the rest": 4}}, "ground_state": {"method": "r²SCAN+U", "program": "our DFT code", "energy_above_hull_meV_per_atom": 74, "magnetic_order": "antiferromagnetic"}, "notes_on_the_results": {"notes": ["The highest energy at which Cs 5p holds most of the states is −6.78 eV, and the next band begins 0.40 eV above that."]}, "run_times": {"this_property": ["Our DFT code, r²SCAN+U single point with density of states (28 atoms, 60 k-points, 350-point k-mesh for the density of states, spin-polarised): 4.9 min on 16 vCPUs (Intel Xeon)."]}}